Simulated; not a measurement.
{"formula": "Sr3V2O6", "space_group": "P-1", "property": "lattice thermal conductivity", "of": {"temperature_K": 600}, "method": {"name": "the phonons' Boltzmann equation with three-phonon, four-phonon and isotope scattering but none by spins, and wave-like tunnelling between branches, on forces from r²SCAN+U", "program": "The DFT code, phono3py 4.13 and FourPhonon 1.3, with our own scripts for the force constants", "known_error": "Our test against measurement left out runs that failed such a check."}, "notes": ["The crystal is taken as perfectly ordered, and any mixing of its elements on one kind of site, as in a solid solution, would usually lower the conductivity, and greatly if their masses differ widely.", "The forces are those of the antiferromagnetic state that was calculated, at 0 K. Heat that the spins carry is left out, and so is their scattering of phonons. That scattering would lower the lattice's part, above all where the spins are disordered. In our test at 300 K, MnF₂, MnO and MnTe, and NiO and Fe₂O₃ with a U, came out at 0.7 to 1.4 times their measured conductivities, but Cr₂O₃ at 3.4 times.", "An element's sites are numbered in the order in which the structure lists them.", "Wavevectors q are in the reciprocal axes of the conventional cell.", "The remaining notes are on the crystal's structure and ground state.", "In our tests on oxides, the gap in r²SCAN with a U missed measured ones by 0.5 eV on average, and was about as often too wide as too narrow.", "r²SCAN+U can choose the wrong magnetic order, or give one to a crystal that really has none.", "With a U, an order of the d orbitals can distort a crystal far more than it really does."], "caution": "Some of these results are doubtful; see the notes after them.", "values": {"conductivity_W_per_m_K": null}, "structure": {"cell": {"a": 6.612, "b": 6.648, "c": 6.663, "alpha": 93.15, "beta": 93.22, "gamma": 93.22}, "sites": [["Sr", "2i", 0.117, 0.7449, 0.3833], ["Sr", "2i", 0.2485, 0.6149, 0.8854], ["Sr", "2i", 0.3819, 0.1181, 0.7536], ["V", "1a", 0, 0, 0], ["V", "1h", 0.5, 0.5, 0.5], ["V", "2i", 0.2519, 0.2447, 0.2533], ["O", "2i", 0.0227, 0.8972, 0.7106], ["O", "2i", 0.0973, 0.2864, 0.9686], ["O", "2i", 0.2128, 0.4044, 0.5339], ["O", "2i", 0.2886, 0.9688, 0.0971], ["O", "2i", 0.4005, 0.528, 0.2132], ["O", "2i", 0.4769, 0.7904, 0.6019]], "relaxed_in": "r²SCAN+U (U = 1 eV on V)", "starting_structure": "a guess, made by putting other elements into another crystal's structure, and relaxing or resizing it with learned potentials"}, "ground_state": {"method": "r²SCAN+U", "program": "dft", "energy_above_hull_meV_per_atom": 0, "magnetic_order": "antiferromagnetic"}, "notes_on_the_results": {"notes": ["The conductivity isn't settled, since the fitted force constants miss the cubic forces by 25.4%, where the limit is 25%. That is a failure of the fit, which in a magnet or a metal can come of the electrons changing their state as the atoms move.", "The solution itself came to 1.95 W/(m K), as a mean over directions. That and the figures below may be far off, and count as no values. The force constants were fitted to the forces in 70 randomly displaced supercells, with Born charges found by perturbation theory with PBEsol+U, on the crystal as relaxed in that, with a U of 2.4 eV on V.", "By direction, the solution came to 2.06 W/(m K) along a, 1.77 along b and 1.86 along c, and its principal values are 1.41, 1.56 and 2.89. The lowest lies 37° from b.", "The heat capacity is 2.97 MJ/(m³ K). In displacements as large as classical thermal motion's, the cubic forces are 20% of the harmonic ones. The strongest bonds set that figure, which says little of a loosely held atom. Over all the modes, most of which carry little heat, the phonons' widths are on average 7.9% of their frequencies. Four-phonon collisions make 15% of the scattering of those that carry the heat.", "Half of the heat is carried by phonons below 70 cm⁻¹, and nine tenths below 294, in a spectrum that reaches 626. Half is carried by free paths of over 4.9 nm, in modes that hold 0.80% of the heat capacity. Half is carried by phonons that are faster than 3.3 km/s, and half by those that live longer than 1.4 ps. These medians follow whichever modes still carry the heat, so more scattering can raise them. Those figures are of the mean over directions. In the worst one, half of the heat is carried by modes that hold 0.27% of the heat capacity, and the carriers' velocities have a median component that way of 2.3 km/s, and their lifetimes a median of 2.0 ps. In the best, those are 1.1%, 2.6 km/s and 0.99 ps.", "By frequency, in steps of 50 cm⁻¹ from zero, the shares of the heat are 33, 31, 10, 7, 6, 4, 3 and 2%, with 4% above 400. By branch, counted from the lowest at each wavevector, the first 6 carry 19, 30, 13, 4, 1 and 1%, and the other 60 together 33%.", "These are the 8 modes with the largest shares of the heat on this mesh of 343 wavevectors, each with its number of equivalent wavevectors, its frequency, speed and lifetime, and their joint share: branch 2 at q = (0, 1/7, 0), ×2, 31 cm⁻¹, 4.5 km/s, 15 ps, 4.1%; branch 2 at q = (1/7, 0, 0), ×2, 30 cm⁻¹, 4.2 km/s, 14 ps, 3.5%; branch 2 at q = (0, 0, 1/7), ×2, 31 cm⁻¹, 4.3 km/s, 11 ps, 2.9%; branch 3 at q = (1/7, 0, 0), ×2, 45 cm⁻¹, 6.1 km/s, 5.1 ps, 2.6%; branch 1 at q = (0, 0, 1/7), ×2, 24 cm⁻¹, 3.4 km/s, 14 ps, 2.1%; branch 1 at q = (1/7, 0, 0), ×2, 23 cm⁻¹, 3.2 km/s, 12 ps, 1.7%; branch 1 at q = (0, 1/7, 0), ×2, 23 cm⁻¹, 3.3 km/s, 10 ps, 1.6%; branch 2 at q = (1/7, 0, 1/7), ×2, 41 cm⁻¹, 4.4 km/s, 7.2 ps, 1.5%. The modes nearest Γ also stand for the longer waves that the mesh misses, so their shares, and those of the lowest frequencies, depend on the mesh.", "It would be 11% higher without four-phonon scattering, the same with one isotope of each element, and the same by relaxation times. Tunnelling between modes gives 42% of it, or 0.82 W/(m K), which is left out of the shares of the heat above. Our own correction for the longest sound waves, which phono3py's mesh samples poorly, gives 8% of the conductivity. In grains of 100 nm, whose walls scatter every phonon, it is 1.80 W/(m K), or 92% as much. Of the heat in those grains, tunnelling aside, half is carried below 77 cm⁻¹ and nine tenths below 316, and the lowest three branches carry 56%. With the bulk crystal's tunnelling, the conductivity within such a grain is 1.90 W/(m K) along a, 1.65 along b and 1.72 along c. Tunnelling isn't calculated again for the mean values without four-phonon scattering, with one isotope of each element and in grains, but is held at 0.82 W/(m K).", "By the fitted force constants, the lowest optical mode at Γ is 76 cm⁻¹, with 52% of its kinetic energy on Sr (21% on Sr2 and 21% on Sr3), 30% on V (30% on V3) and 17% on O; and the lowest mode of the waves that double the cell, at q = (0, 1/2, 0), is 75 cm⁻¹, with 63% of its kinetic energy on Sr (35% on Sr2 and 22% on Sr1), 23% on V (17% on V3) and 14% on O.", "At 600 K its phonons are strongly damped. Heat then also shifts their frequencies, which is left out, and can change the value by a third or more.", "A separate calculation of its harmonic spectrum, by frozen waves, found no imaginary mode at its own wavevectors.", "The remaining notes are on the crystal's structure and ground state.", "The crystal's structure is within 0.1 Å of space group C2/c.", "The crystal's relaxation began in space group R-3c with 22 atoms in the primitive cell, and didn't keep that symmetry.", "The lowest calculated mixture of competing phases rests on the fitted energy of V, with which that metal's compounds are usually off by 0.1 eV for each of its atoms, and seldom by over 0.3. Alloys and other metal-rich compounds of V are left out in r²SCAN+U, and one of them might lower the mixture."]}, "run_times": {"this_property": ["Drawing of randomly displaced supercells: 6 s on 4 vCPUs (AMD EPYC).", "r²SCAN+U single point, 72 runs (spin-polarised): from 2.4 min (132 atoms, 4 k-points) to 34 min (220 atoms, 4 k-points) on 16 vCPUs (AMD EPYC), summing to 9.3 h.", "r²SCAN+U single point, 2 runs (220 atoms, 9 k-points, spin-polarised): 23 to 40 min each on 32 vCPUs.", "PBEsol+U single point, 3 runs (44 atoms, spin-polarised): from 25 s (20 k-points) to 39 s (64 k-points) on 16 vCPUs (AMD EPYC), summing to 96 s.", "PBEsol+U search for the lowest filling of the orbitals (44 atoms, 6 k-points, spin-polarised, light settings): 7.0 min on 4 vCPUs (AMD EPYC).", "PBEsol+U relaxation, 2 runs (44 atoms, spin-polarised): 1.9 min (64 k-points, 2 steps) and 6.7 min (40 k-points, 20 steps) on 16 vCPUs (AMD EPYC).", "PBEsol+U single point with band energies, 2 runs (44 atoms, 64 k-points, spin-polarised): 71 s (bands at 59 k-points) and 2.6 min (bands at 128 k-points) on 16 vCPUs (AMD EPYC).", "PBEsol+U DFPT permittivity and Born charges with their ground state (44 atoms, 40 k-points, 48-point k-mesh for the field's response in a reduced basis, spin-polarised): 15 min on 32 vCPUs (AMD EPYC).", "phono3py and FourPhonon, phonon Boltzmann transport with three-phonon scattering and randomly sampled four-phonon processes, after a fit of force constants to given forces (22 atoms, 343 three-phonon q-points): 18 min on 16 vCPUs (AMD EPYC).", "Together these used 199 vCPU-hours."]}}